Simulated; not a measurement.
{"formula": "ZrGe", "space_group": "Pnma", "property": "electron–phonon coupling and superconductivity", "method": {"name": "Harmonic phonons and their coupling to the electrons by linear response in r²SCAN, without spin–orbit coupling, and then the isotropic Eliashberg equations, with an assumed μ* of 0.13, the conventional value (arXiv:cond-mat/9604124), which we take at the phonons' root mean square energy", "program": "dft", "known_error": "In our tests on 39 superconductors it gave 0.3 to 5.5 times the measured transition temperature, and typically 1.3 times, on 20 its λ was typically 1.5 times the value inferred from experiment, and a few metals that hardly superconduct, or don't, got transitions of up to 12 K."}, "notes": ["The mesh of phonons stands for a supercell 12 Å wide. The electrons' smearing of 0.4 eV, with which the phonons were calculated, can hide a weak charge-density wave. For the sums over the Fermi surface, the phonons and their coupling were interpolated onto a much denser mesh.", "A transition temperature of zero means that none was found down to 0.1 K."], "structure": {"cell": {"a": 7.103, "b": 3.916, "c": 5.408}, "sites": [["Zr", "4c", 0.1773, 0.25, 0.1314], ["Ge", "4c", 0.0476, 0.25, 0.6531]], "relaxed_in": "r²SCAN", "starting_structure": "a calculated one from the Materials Project"}, "values": {"electron_phonon_coupling_lambda": 0.13, "lambda_by_the_element_that_moves": {"Zr": 0.07, "Ge": 0.06}, "three_lowest_branches_share_of_lambda_percent": 15, "most_strongly_coupled_share_of_the_zone_that_gives_half_of_lambda_percent": 28, "superconducting_temperature_K": 0.0, "superconducting_temperature_at_other_mu_star_K": {"0.10": 0, "0.16": 0}, "superconducting_temperature_anisotropic_K": 0.0, "sommerfeld_coefficient_with_phonon_enhancement_mJ_per_K2_per_mol_of_formula_units": 0.88, "states_of_both_spins_at_fermi_level_per_eV_per_atom": 0.17, "plasma_energy_eV": 2.4, "root_mean_square_fermi_speed_1e6_m_per_s": 0.49, "coupling_weighted_logarithmic_mean_phonon_energy_meV": 19, "coupling_weighted_root_mean_square_phonon_energy_meV": 21, "lambda_times_mean_square_phonon_energy_meV2": 60, "phonon_energy_below_which_half_of_lambda_lies_meV": 19, "highest_phonon_energy_meV": 32}, "ground_state": {"method": "r²SCAN", "program": "dft", "energy_above_hull_meV_per_atom": 0, "magnetic_order": "none"}, "notes_on_the_results": {"notes": ["With an eighth of the points on the mesh for the Fermi surface, λ comes out 1% higher. The full mesh's density of states is within 3% of the converged one. The phonons' own mesh wasn't refined. At q = (0, 0.5, 0), q = (0, 0.5, 0.5), q = (0.5, 0, 0), q = (0.5, 0, 0.5), q = (0.5, 0.5, 0) and q = (0.5, 0.5, 0.5) in the reciprocal axes of the cell that is given, where a distortion would double the primitive cell, the phonons are merely interpolated, so an instability there could be missed."]}, "run_times": {"this_property": ["r²SCAN single point, 2 runs (8 atoms): 9 s (72 k-points) and 14 s (600 k-points) on 4 vCPUs (Intel Xeon).", "r²SCAN relaxation (8 atoms, 120 k-points, 4 steps): 3 s on one H100 GPU.", "r²SCAN relaxation (8 atoms, 240 k-points, 4 steps): 4 s on 16 vCPUs (AMD EPYC).", "r²SCAN DFPT electron–phonon coupling with its ground state, Boltzmann resistivity and Eliashberg equations (8 atoms, 324 k-points, 12-point q-mesh, 6,144-point fine k- and q-mesh): 19 min on 60 vCPUs (AMD EPYC).", "Together these used 19 vCPU-hours and 3 s of an H100."]}}